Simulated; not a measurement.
{"formula": "Na4MgH6", "space_group": "Cc", "property": "relaxed structure and formation energy", "method": {"name": "r²SCAN", "program": "dft", "known_error": "On compounds other than oxides and halides in our tests, it missed measured formation enthalpies by 0.06 eV per atom and volumes by 1.6% on average. Its competing phases and elements may have used any of our builds. Put on one zero, their energies agreed within 0.13 meV per atom in nine of ten, but about one magnetic run in fifty ended in another state."}, "notes": ["A learned potential took the relaxation's first steps, and DFT finished it. No distortion of lower symmetry was looked for, except any that an order of spins or orbitals brings, so the crystal may be unstable against one.", "The hull is built from a list of measured and predicted phases of these elements, in the same method. Most of those were relaxed by a learned potential and then loosely by DFT, which in a few left the potential's cell as it was.", "The formation energy leaves out zero-point energy, which matters with so much hydrogen.", "A label such as Na1 counts that element's sites, in the structure's order.", "The formation energy is relative to bcc Na, hcp Mg and H₂ molecules.", "Our list of phases has no other structure of this formula, so none was compared.", "The gap in r²SCAN is typically 20 to 30% too narrow, by our tests."], "structure": {"cell": {"a": 9.733, "b": 5.818, "c": 11.854, "beta": 108.28}, "sites": [["Na", "4a", 0, 0.171, 0], ["Na", "4a", 0.1041, 0.2528, 0.2784], ["Na", "4a", 0.3078, 0.1944, 0.8515], ["Na", "4a", 0.3926, 0.2659, 0.1728], ["Mg", "4a", 0.16, 0.3331, 0.576], ["H", "4a", 0.0322, 0.4826, 0.124], ["H", "4a", 0.0517, 0.1816, 0.438], ["H", "4a", 0.1103, 0.0711, 0.6684], ["H", "4a", 0.2194, 0.3893, 0.9878], ["H", "4a", 0.345, 0.344, 0.6858], ["H", "4a", 0.3469, 0.1845, 0.3409]], "relaxed_in": "r²SCAN", "before_relaxation": {"source": "a calculated one from the Alexandria database", "space_group": "Cc", "cell": {"a": 9.728, "b": 5.813, "c": 11.796, "beta": 108.13}, "sites": [["Na", "4a", 0, 0.1722, 0], ["Na", "4a", 0.1047, 0.2575, 0.2796], ["Na", "4a", 0.3067, 0.1922, 0.8533], ["Na", "4a", 0.3914, 0.2673, 0.1737], ["Mg", "4a", 0.1587, 0.3318, 0.5766], ["H", "4a", 0.0288, 0.4848, 0.1243], ["H", "4a", 0.0496, 0.1815, 0.4378], ["H", "4a", 0.1096, 0.068, 0.6695], ["H", "4a", 0.2171, 0.388, 0.9879], ["H", "4a", 0.3441, 0.3426, 0.6866], ["H", "4a", 0.3457, 0.186, 0.342]]}}, "values": {"formation_energy_eV_per_atom": -0.228, "energy_above_hull_meV_per_atom": 65, "cohesive_energy_eV_per_atom": 2.05, "band_gap_eV": 3.77, "gap_is_direct": true, "least_direct_gap_eV": 3.77, "density_g_per_cm3": 1.27, "volume_Å3_per_atom": 14.49, "magnetic_order": "none", "dimensions_of_bonding": 3, "is_polar": true, "nearest_neighbours_Å": {"Mg–H": 1.86, "Na–H": 2.15}, "neighbours": {"Na1 and Na3": "5 H at 2.17 to 2.53 Å", "Na2": "5 H at 2.15 to 2.48 Å", "Na4": "5 H at 2.22 to 2.42 Å", "Mg": "5 H at 1.86 to 2.10 Å", "H1, H2 and H5": "1 Mg at 1.86 to 1.87 Å and 3 Na at 2.15 to 2.48 Å", "H3": "1 Mg at 2.02 Å and 4 Na at 2.30 to 2.51 Å", "H4": "1 Mg at 2.10 Å and 3 Na (1 at 2.35, 1 at 2.42 and 1 at 2.53 Å)", "H6": "4 Na at 2.17 to 2.28 Å"}, "shortest_distances_of_other_pairs_Å": {"Na–Na": 3.17, "Na–Mg": 3.2}, "lowest_mixture_of_other_formulas": [{"formula": "NaH", "space_group": "Fm-3m", "share_of_atoms": 0.545, "formation_energy_eV_per_atom": -0.288, "structure_is_from": "the Materials Project"}, {"formula": "NaMgH3", "space_group": "Pnma", "share_of_atoms": 0.455, "formation_energy_eV_per_atom": -0.299, "structure_is_from": "the Materials Project"}], "energy_above_that_mixture_meV_per_atom": 65}, "notes_on_the_results": {"notes": ["Through their 5 H, Na1 and Na4 each share edges with 1 Na and 2 Mg, and corners with 10 Na (Na–H–Na 95 to 155°). Through its 5 H, Na2 shares edges with 4 Na, and corners with 4 Na (Na–H–Na 99 to 126°) and 4 Mg. Through its 5 H, Na3 shares edges with 2 Na and 1 Mg, and corners with 8 Na (Na–H–Na 97 to 155°) and 2 Mg. Through its 5 H, Mg shares edges with 5 Na, and corners with 6 Na.", "No moments survive from a start with parallel spins.", "The band gap is direct, at the zone-boundary point k = (0.5, 0.5, −0.5). The conduction bands are as low at a point near k = (0.35, 0.45, −0.23), to within 0.01 eV. Here k is in the reciprocal axes of the conventional cell."]}, "run_times": {"relaxation_and_ground_state": ["The learned potential PET-MAD, first guess at the structure, which DFT may not use (22 atoms): 17 s on 4 vCPUs (AMD EPYC).", "r²SCAN single point (22 atoms, 32 k-points, spin-polarised): 27 s on 4 vCPUs (Intel Xeon).", "r²SCAN single point (22 atoms, 144 k-points): 11 s on 16 vCPUs (Intel Xeon).", "r²SCAN relaxation (22 atoms, 32 k-points, 5 steps): 12 s on 16 vCPUs (Intel Xeon).", "r²SCAN single point with band energies (22 atoms, 32 k-points, bands at 77 k-points): 9 s on 16 vCPUs (Intel Xeon).", "r²SCAN single point with band energies, 3 runs (22 atoms, 32 k-points, bands at 15 k-points): 12 to 21 s each on 4 vCPUs (Intel Xeon), summing to 46 s.", "Together these used 15 vCPU-minutes."]}}